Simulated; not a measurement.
{"formula": "MgCd2OsO6", "space_group": "P2_1/c", "property": "relaxed structure and formation energy", "method": {"name": "r²SCAN", "program": "dft", "known_error": "On oxides and halides in our tests, it missed measured formation enthalpies by 0.07 eV per atom and volumes by 1% on average. Its competing phases and elements may have used any of our builds. Put on one zero, their energies agreed within 0.13 meV per atom in nine of ten, but about one magnetic run in fifty ended in another state."}, "notes": ["A learned potential took the relaxation's first steps, and DFT finished it. No distortion of lower symmetry was looked for, except any that an order of spins or orbitals brings, so the crystal may be unstable against one.", "The values with spin–orbit coupling rest on a further run, with no atom moved and the spins started along c. All the others leave it out.", "The hull is built from a list of measured and predicted phases of these elements, in the same method. Most of those were relaxed by a learned potential and then loosely by DFT, which in a few left the potential's cell as it was.", "In our tests the cohesive energies of 22 transition metals missed by 0.4 eV per atom on average, and a compound carries its elements' errors in proportion.", "A label such as O1 counts that element's sites, in the structure's order.", "The formation energy is relative to hcp Mg, hcp Cd, hcp Os and O₂ molecules.", "Our list of phases has no other structure of this formula, so none was compared.", "Its gap is called direct or indirect in the zone of the magnetic cell, which is twice as large as the crystal's primitive cell and folds its bands.", "The magnetic orders were compared without spin–orbit coupling, which is strong on Os, and can change which is lowest.", "r²SCAN can choose the wrong magnetic order, or give one to a crystal that really has none."], "caution": "Some of these results are doubtful; see the notes after them.", "values": {"formation_energy_eV_per_atom": -1.557, "energy_above_hull_meV_per_atom": 0, "cohesive_energy_eV_per_atom": 4.46, "band_gap_eV": 0.1, "gap_is_direct": false, "least_direct_gap_eV": 0.18, "density_g_per_cm3": 7.86, "volume_Å3_per_atom": 11.3, "magnetic_order": "antiferromagnetic", "kind_of_order_is_decided_in_this_method": true, "net_moment_μB_per_formula_unit": 0.0, "formation_energy_with_spin_orbit_eV_per_atom": -1.56, "band_gap_with_spin_orbit_eV": 0.07, "dimensions_of_bonding": 3, "is_polar": false, "nearest_neighbours_Å": {"Os–O": 1.9, "Mg–O": 2.05, "Cd–O": 2.24}, "neighbours": {"Mg": "6 O (2 at 2.05 and 4 at 2.10 Å) [MgO₆ octahedron]", "Cd": "8 O at 2.24 to 2.78 Å [2 more O at 3.20 to 3.24 Å]", "Os": "6 O (2 at 1.90, 2 at 1.91 and 2 at 1.95 Å) [OsO₆ octahedron]", "O1": "1 Os at 1.91 Å, 1 Mg at 2.10 Å and 2 Cd at 2.24 and 2.42 Å", "O2": "1 Os at 1.95 Å, 1 Mg at 2.05 Å and 3 Cd (1 at 2.27, 1 at 2.49 and 1 at 2.75 Å)", "O3": "1 Os at 1.90 Å, 1 Mg at 2.10 Å and 3 Cd (1 at 2.29, 1 at 2.52 and 1 at 2.78 Å)"}, "shortest_distances_of_other_pairs_Å": {"Mg–Cd": 3.13, "Cd–Os": 3.15, "Cd–Cd": 3.72, "Mg–Os": 3.82}, "lowest_mixture_of_other_formulas": [{"formula": "Cd2Os2O7", "space_group": "Fd-3m", "share_of_atoms": 0.367, "formation_energy_eV_per_atom": -1.244, "structure_is_from": "the Materials Project"}, {"formula": "CdO", "space_group": "Fm-3m", "share_of_atoms": 0.267, "formation_energy_eV_per_atom": -1.257, "structure_is_from": "the Materials Project"}, {"formula": "MgO", "space_group": "Fm-3m", "share_of_atoms": 0.2, "formation_energy_eV_per_atom": -2.973, "structure_is_from": "the Materials Project"}, {"formula": "OsO4", "space_group": "C2/c", "share_of_atoms": 0.167, "formation_energy_eV_per_atom": -1.023, "structure_is_from": "the Materials Project"}], "energy_above_that_mixture_meV_per_atom": -1}, "structure": {"cell": {"a": 5.376, "b": 5.499, "c": 9.401, "beta": 125.55}, "sites": [["Mg", "2a", 0, 0, 0], ["Cd", "4e", 0.2649, 0.0475, 0.7479], ["Os", "2d", 0.5, 0, 0.5], ["O", "4e", 0.1544, 0.0292, 0.2621], ["O", "4e", 0.2686, 0.7006, 0.0568], ["O", "4e", 0.3659, 0.2194, 0.0558]], "relaxed_in": "r²SCAN", "before_relaxation": {"source": "a calculated one from the Alexandria database", "space_group": "P2_1/c", "cell": {"a": 5.449, "b": 5.533, "c": 9.528, "beta": 124.77}, "sites": [["Mg", "2a", 0, 0, 0], ["Cd", "4e", 0.2561, 0.0415, 0.7491], ["Os", "2d", 0.5, 0, 0.5], ["O", "4e", 0.1634, 0.0394, 0.2606], ["O", "4e", 0.2559, 0.6898, 0.0474], ["O", "4e", 0.3712, 0.2096, 0.0555]]}}, "notes_on_the_results": {"notes": ["Through its 6 O, Mg shares faces with 2 Cd, edges with 4 Cd, and corners with 2 Cd and 6 Os. Through its 8 O, Cd shares faces with 1 Mg and 1 Os, edges with 2 Mg, 4 Cd and 2 Os, and corners with 1 Mg, 6 Cd and 1 Os. Through its 6 O, Os shares faces with 2 Cd, edges with 4 Cd, and corners with 6 Mg and 2 Cd.", "The relaxed crystal is itself among the listed phases, one from Alexandria.", "Against the structure on which the magnetic orders were first compared, the lowest one's relaxation strains the crystal by up to 1.2% and shifts atoms by up to 0.09 Å.", "Spin–orbit coupling changes the gap by at most a third, and on average narrows the direct gaps by under a third of the least one, so the bands are taken not to be inverted by it. Its band edges weren't searched for again with spin–orbit coupling, so its gap with that may be too wide.", "Without a U, the gap in r²SCAN of a compound with moments on an open d shell can be several times too narrow."]}, "run_times": {"relaxation_and_ground_state": ["The learned potential PET-MAD, first guess at the structure, which DFT may not use (20 atoms): 11 s on 4 vCPUs (Intel Xeon).", "r²SCAN single point, 2 runs (20 atoms): 34 s (36 k-points, spin-polarised) and 35 s (108 k-points, light settings) on 4 vCPUs (Intel Xeon).", "r²SCAN single point, 20 runs (spin-polarised): from 9 s (20 atoms, 120 k-points, light settings) to 4.2 min (80 atoms, 120 k-points) on 16 vCPUs, summing to 17 min.", "r²SCAN relaxation, 5 runs (spin-polarised): from 63 s (20 atoms, 200 k-points, 7 steps) to 13 min (80 atoms, 60 k-points, 13 steps) on 16 vCPUs (Intel Xeon), summing to 25 min.", "r²SCAN single point with band energies, 4 runs (40 atoms, spin-polarised): from 32 s (36 k-points, bands at 12 k-points) to 3.2 min (240 k-points, bands at 52 k-points) on 16 vCPUs (Intel Xeon), summing to 8.8 min.", "r²SCAN+SOC single point with band energies (40 atoms, 36 k-points, bands at 12 k-points): 3.4 min on 16 vCPUs (Intel Xeon).", "Together these used 14 vCPU-hours."]}}